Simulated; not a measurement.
{"formula": "BaPuTiO6", "space_group": "P-31c", "property": "electric field gradients and quadrupole couplings", "method": {"name": "r²SCAN+U (U = 1 eV on Pu and 1.4 eV on Ti)", "program": "dft", "known_error": "In our tests on 74 crystals, none a known magnet or with a U, 83 quadrupole couplings lay typically 10% from the measured ones, but small ones can be far off, and in four salts with nearly degenerate d orbitals Fe's Mössbauer splittings were mostly 1.6 to 3 times too large."}, "notes": ["The gradients are for atoms at rest. Vzz is the tensor's principal value of largest size. A coupling is the size of eQVzz/h, for the isotope's tabulated quadrupole moment Q (Stone, IAEA, INDC(NDS)-0833, 2021).", "Spin–orbit coupling is left out, which can move the gradients at and beside Pu. In our tests it moved some heavy elements' by next to nothing, and Bi's in Bi₂Se₃ by over half.", "The gradients are those of the magnetic state, whose order, uneven filling of the orbitals or slight distortion can give a site a gradient or an asymmetry that the structure's symmetry forbids. Where it makes a site's atoms differ, the largest is given. An NQR line leaves out the hyperfine field of that order, which would split it.", "The remaining notes are on the crystal's structure and ground state.", "With spin–orbit coupling a gap in r²SCAN+U is usually too narrow, so it needn't be nearer the real one than the gap without.", "r²SCAN+U can choose the wrong magnetic order, or give one to a crystal that really has none."], "caution": "Some of these results are doubtful; see the notes after them.", "structure": {"cell": {"a": 5.424, "c": 11.354}, "sites": [["Ba", "2b", 0, 0, 0], ["Pu", "2c", "1/3", "2/3", 0.25], ["Ti", "2d", "2/3", "1/3", 0.25], ["O", "12i", 0.0117, 0.3892, 0.6529]], "relaxed_in": "r²SCAN+U (U = 1 eV on Pu and 1.4 eV on Ti)", "starting_structure": "a calculated one from the Alexandria database"}, "values": {"sites": {"Ba": {"Vzz_1e21_V_per_m2": -8.26, "asymmetry": 0.0, "isotope": "137Ba", "quadrupole_coupling_size_MHz": 47.1, "highest_NQR_line_MHz": 23.6}, "Pu": {"Vzz_1e21_V_per_m2": null}, "Ti": {"Vzz_1e21_V_per_m2": -0.28, "asymmetry": 0.0, "Vzz_axis": "along c", "isotope": "49Ti", "quadrupole_coupling_size_MHz": 1.7, "highest_NQR_line_MHz": 0.364}, "O": {"Vzz_1e21_V_per_m2": 3.04, "asymmetry": 0.81, "isotope": "17O", "quadrupole_coupling_size_MHz": 1.88, "highest_NQR_line_MHz": 0.514}}}, "ground_state": {"method": "r²SCAN+U", "program": "dft", "energy_above_hull_meV_per_atom": 93, "magnetic_order": "ferromagnetic", "kind_of_order_is_decided_in_this_method": false}, "notes_on_the_results": {"notes": ["In 10²¹ V/m², Vzz comes out as +42.9 (asymmetry 0.00) at Pu. That isn't given as a value, since the f shell may be partly filled, and this calculation can't be relied on for which of its orbitals are filled.", "Where the asymmetry is near 1, Vzz's sign and axis say little.", "The remaining notes are on the crystal's structure and ground state.", "The ground state's moments on plutonium are the spins alone, without the orbital moments that spin–orbit coupling brings. The real moments on plutonium, and their order, may be quite different, or they may vanish.", "The magnetic order is undecided, since the lowest states are too close to rank with confidence.", "The gap depends on the order: in r²SCAN+U and on the same k-points, another state, with opposed spins and no net moment, has a gap that is 0.09 eV wider.", "The electrons with a U may settle in several states, and this is the lowest that a search found in this cell."]}, "run_times": {"this_property": ["r²SCAN+U single point with electric field gradients (18 atoms, 196 k-points, spin-polarised): 29 s on 16 vCPUs (Intel Xeon)."]}}